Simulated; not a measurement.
{"formula": "BaCuPd2F8", "space_group": "P-1", "property": "relaxed structure and formation energy", "method": {"name": "r²SCAN", "program": "dft", "known_error": "On oxides and halides in our tests, it missed measured formation enthalpies by 0.07 eV per atom and volumes by 1% on average. Its competing phases and elements may have used any of our builds. Put on one zero, their energies agreed within 0.13 meV per atom in nine of ten, but about one magnetic run in fifty ended in another state."}, "notes": ["A learned potential took the relaxation's first steps, and DFT finished it. No distortion of lower symmetry was looked for, except any that an order of spins or orbitals brings, so the crystal may be unstable against one.", "The hull is built from a list of measured and predicted phases of these elements, in the same method. Most of those were relaxed by a learned potential and then loosely by DFT, which in a few left the potential's cell as it was.", "In our tests the cohesive energies of 22 transition metals missed by 0.4 eV per atom on average, and a compound carries its elements' errors in proportion.", "A label such as F1 counts that element's sites, in the structure's order.", "The formation energy is relative to bcc Ba, fcc Cu, fcc Pd (ferromagnetic in r²SCAN, unlike the real metal; the moments lower that metal by about 10 meV per Pd atom) and F₂ molecules.", "Our list of phases has no other structure of this formula, so none was compared.", "Its gap is called direct or indirect in the zone of the magnetic cell, which is twice as large as the crystal's primitive cell and folds its bands.", "r²SCAN can choose the wrong magnetic order, or give one to a crystal that really has none."], "caution": "Some of these results are doubtful; see the notes after them.", "structure": {"cell": {"a": 4.52, "b": 4.954, "c": 8.015, "alpha": 85.32, "beta": 91.62, "gamma": 86.61}, "sites": [["Ba", "1a", 0, 0, 0], ["Cu", "1b", 0, 0, 0.5], ["Pd", "2i", 0.4344, 0.4876, 0.2839], ["F", "2i", 0.1103, 0.7676, 0.3183], ["F", "2i", 0.2228, 0.7649, 0.7435], ["F", "2i", 0.3151, 0.23, 0.4684], ["F", "2i", 0.4594, 0.2643, 0.9066]], "relaxed_in": "r²SCAN", "before_relaxation": {"source": "a calculated one from the Alexandria database", "space_group": "P-1", "cell": {"a": 4.628, "b": 5.076, "c": 8.161, "alpha": 84.63, "beta": 89.49, "gamma": 85.95}, "sites": [["Ba", "1a", 0, 0, 0], ["Cu", "1b", 0, 0, 0.5], ["Pd", "2i", 0.437, 0.4931, 0.2837], ["F", "2i", 0.1154, 0.7742, 0.3165], ["F", "2i", 0.2204, 0.757, 0.7477], ["F", "2i", 0.3107, 0.2365, 0.4677], ["F", "2i", 0.4554, 0.2619, 0.91]]}}, "values": {"formation_energy_eV_per_atom": -2.163, "energy_above_hull_meV_per_atom": 63, "cohesive_energy_eV_per_atom": 3.93, "band_gap_eV": 1.01, "gap_is_direct": false, "least_direct_gap_eV": 1.05, "density_g_per_cm3": 5.26, "volume_Å3_per_atom": 14.87, "magnetic_order": "antiferromagnetic", "kind_of_order_is_decided_in_this_method": true, "net_moment_μB_per_formula_unit": 0.0, "dimensions_of_bonding": 3, "is_polar": false, "nearest_neighbours_Å": {"Cu–F": 1.89, "Pd–F": 1.96, "Ba–F": 2.61}, "neighbours": {"Ba": "8 F at 2.61 to 2.76 Å", "Cu": "6 F (2 at 1.89, 2 at 1.99 and 2 at 2.36 Å) [CuF₆ octahedron, uneven bonds, angles 76 to 104°]", "Pd": "5 F (4 at 1.96 to 2.00 and 1 at 2.77 Å) [PdF₄ square, angles 86 to 94°; 2 more F at 3.30 to 3.31 Å]", "F1": "1 Cu at 1.99 Å, 1 Pd at 2.00 Å (Cu–F–Pd 136°) and 1 Ba at 2.73 Å", "F2": "1 Pd at 1.96 Å, 1 Cu at 2.36 Å and 1 Ba at 2.64 Å", "F3": "1 Cu at 1.89 Å and 2 Pd at 1.98 and 2.77 Å", "F4": "1 Pd at 1.97 Å and 2 Ba at 2.61 and 2.76 Å"}, "shortest_distances_of_other_pairs_Å": {"Pd–Pd": 3.51, "Cu–Pd": 3.57, "Ba–Pd": 3.7}, "lowest_mixture_of_other_formulas": [{"formula": "PdF2", "space_group": "Pa-3", "share_of_atoms": 0.5, "formation_energy_eV_per_atom": -1.412, "structure_is_from": "the Materials Project"}, {"formula": "Ba6Cu11F34", "space_group": "P-1", "share_of_atoms": 0.266, "formation_energy_eV_per_atom": -2.689, "structure_is_from": "the Materials Project"}, {"formula": "Ba2CuF6", "space_group": "Cmce", "share_of_atoms": 0.234, "formation_energy_eV_per_atom": -3.434, "structure_is_from": "the Materials Project"}], "energy_above_that_mixture_meV_per_atom": 63}, "notes_on_the_results": {"notes": ["Through its 8 F, Ba shares edges with 2 Ba, 2 Cu and 2 Pd, and corners with 4 Pd. Through its 6 F, Cu shares edges with 2 Ba, and corners with 8 Pd. Through its 5 F, Pd shares edges with 1 Ba and 1 Pd, and corners with 2 Ba and 4 Cu.", "The PdF₂ in the mixture lies 2 meV per atom below its usual form, which is in space group P4_2/mnm (COD 2310524).", "Without a U, the gap in r²SCAN of a compound with moments on an open d shell can be several times too narrow."]}, "run_times": {"relaxation_and_ground_state": ["The learned potential PET-MAD, first guess at the structure, which DFT may not use (12 atoms): 11 s on 4 vCPUs (Intel Xeon).", "r²SCAN single point, 2 runs (12 atoms): 11 s (112 k-points, light settings) and 16 s (60 k-points, spin-polarised) on 4 vCPUs (AMD EPYC).", "r²SCAN single point, 16 runs (spin-polarised): from 8 s (12 atoms, 120 k-points, light settings) to 54 s (24 atoms, 60 k-points, light settings) on 16 vCPUs, summing to 5.4 min.", "r²SCAN relaxation (12 atoms, 112 k-points, spin-polarised, 7 steps): 24 s on 16 vCPUs (AMD EPYC).", "r²SCAN single point with band energies, 2 runs (24 atoms, 112 k-points, spin-polarised): 56 s (bands at 44 k-points) and 75 s (bands at 125 k-points) on 16 vCPUs (AMD EPYC).", "Together these used 2.2 vCPU-hours."]}}